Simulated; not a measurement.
{"formula": "In3PO4", "space_group": "P6_3", "property": "point defect", "of": {"defect": "Li on In's site"}, "method": {"name": "r²SCAN supercell at one k-point, searched from several starting structures in PBEsol, relaxed in VASP, given its energies by single points in our DFT code, corrected for its size, and set against HSE06's band edges", "program": "VASP 6.6.1 for the supercells' structures, with our DFT code for their energies, our DFT code for the band edges and the permittivity, and pydefect 0.10.1 for the correction", "known_error": "This sort of defect wasn't checked systematically, but donors' levels deeper than 0.1 eV were 0.4 eV from measured ones on average, and anion vacancies' 0.6 eV; formation energies were 0.5 eV off for Schottky and Frenkel pairs, nearly all in halides, and a like calculation of neutral oxygen vacancies was 0.8 eV off. All those tests but the oxygen vacancies' had VASP's energies for the supercells, and not our DFT code's. The cells weren't relaxed again in our DFT code, which would usually change the energies only slightly."}, "notes": ["Charges from +2 to −2 were calculated, in a supercell of 48 atoms whose images lie 9.6 Å apart. There, at one mean-value k-point, away from Γ, VASP relaxed 16 defect structures with PBEsol, and then, with r²SCAN, the best at each charge that the defect held. A relaxation stops, often at its first step in the second functional, once it is predicted to gain under 4 meV more in the first or 8 meV in the second, and that gain is counted. One that runs out of steps may have up to 50 meV left. The size correction (after Kumagai and Oba) uses a static permittivity of 19.4 to 19.8 by axis.", "An electron that might trap itself beside it wasn't sought. Only the nearest neighbours are listed, so longer bonds may be left out.", "The remaining notes are on the crystal's structure and ground state.", "The gap of an oxide of Zn, Cd, In or tetravalent Sn in r²SCAN is often half the real one."], "caution": "Some of these results are doubtful; see the notes after them.", "values": {"host_band_gap_eV": 1.18, "stable_charges": [0], "transition_levels": [], "formation_energy_with_fermi_level_at_valence_band_top_eV": {"0": 0.34, "-2": 2.89}, "formation_energy_with_fermi_level_in_mid_gap_eV": 0.34, "growth_for_these_energies": {"favours_the_defect": "most", "chemical_potentials_from_elements_at_0_K_eV": {"Li": -2.37, "In": 0.0}, "in_equilibrium_with": ["the phases into which the crystal would decompose, in its place", "elemental In", "solid In₃(PO₄)₂ from the Materials Project", "solid Li₃PO₄ from the Materials Project"]}}, "structure": {"cell": {"a": 8.324, "c": 4.835}, "sites": [["In", "6c", 0.0871, 0.351, 0], ["P", "2b", "1/3", "2/3", 0.5107], ["O", "2b", "1/3", "2/3", 0.1896], ["O", "6c", 0.1319, 0.5513, 0.6177]], "relaxed_in": "r²SCAN", "starting_structure": "a calculated one, made by putting other elements into a structure from the Materials Project or the Crystallography Open Database and relaxing it with the learned potential PET-OMat"}, "ground_state": {"method": "r²SCAN", "program": "our DFT code", "energy_above_hull_meV_per_atom": 51, "magnetic_order": "none"}, "notes_on_the_results": {"notes": ["Aligned by the mean electrostatic potential, HSE06's valence-band top lies 0.13 eV below r²SCAN's, and its conduction-band bottom 0.12 eV above r²SCAN's, whose gap is 0.93 eV with the supercell's settings. Unless it is said below, a deep level stays put while those edges move, so its depth changes by that edge's shift.", "The formation energies and levels are from single points in our DFT code with r²SCAN, at the same k-point, on the structures that VASP relaxed: the perfect cell's and the defect's at charges of 0 and −2. The elements' energies are our DFT code's too, as the chemical potentials are. The structures, the spins and the orbitals that decide which states count are VASP's. So are r²SCAN's own gap and band edges above.", "The defect is neutral at every Fermi level, with no level in the gap. No negative state was found to be stable in the gap (though the crossing (0/−2) lies only 0.09 eV inside the conduction band).", "At a charge of 0, it has 3 O at 1.87 to 1.95 Å, where In had 3 O at 2.39 to 2.56 Å, and lies 1.1 Å off the site.", "At a charge of −2 it or the atoms near it can rearrange, but the best such structure that was found misses being stable by 0.19 eV where it comes nearest: it has 3 O at 1.86 to 1.92 Å, where In had 3 O at 2.39 to 2.56 Å, and lies 1.1 Å off the site.", "These energies put the crystal 51 meV per atom above its competing phases of other formulas, so it is taken as level with them, which narrows the chemical potentials' range or fixes them.", "O₂ is taken as no richer than at 1000 K and 1 bar, and all else is at 0 K. No growth is in equilibrium with so unstable a crystal. Its own atoms' chemical potentials are on average 0.05 eV higher than those that are used, and one element's may be many times that, which would shift the formation energies, but not the levels."]}, "run_times": {"this_property": ["Our DFT code, r²SCAN single point (16 atoms, 45 k-points): 10 s on 4 vCPUs (Intel Xeon).", "Our DFT code, HSE06 single point with band energies (16 atoms, 96 k-points, bands at 4 k-points): 3.0 min on 16 vCPUs (AMD EPYC).", "Our DFT code, r²SCAN single point with band energies (16 atoms, 96 k-points, bands at 4 k-points): 21 s on 4 vCPUs (AMD EPYC).", "Our DFT code, r²SCAN DFPT Γ-point phonons, permittivity and Born charges with their ground state (16 atoms, 96 k-points, further k-points of its own for the field's response): 85 s on 16 vCPUs (AMD EPYC).", "pydefect, finite-size charge corrections, 14 runs: 2 to 4 s each on 4 vCPUs, summing to 35 s.", "Our DFT code, r²SCAN single point, 3 runs (48 atoms, 1 k-point): from 12 s to 14 s (charged cell) on 4 vCPUs (Intel Xeon), summing to 39 s.", "Its runs, timed or not, include those on the perfect crystal, and any on an element, but not those behind its hull of competing phases."]}}